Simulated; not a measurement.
{"material": "amorphous SiO₂/largely crystalline HfO₂ with an oxide layer of 50% Bi and 50% Ge", "family": "dipole layers between amorphous silica and largely crystalline hafnia", "design": {"dopant": "Ge", "codopant": "Bi", "share": 50}, "added_cations_1e14_per_cm2": {"Bi": 3.63, "Ge": 3.63}, "method": "Learned potentials made this structure. NEP89 quenched the two films, and PET-MAD relaxed them, and then, with every mass set to 25 u, melted the middle of the stack at 5000 K, held it at 3200 K for 4.5 ps, cooled it to 1400 K in 9 ps and then to 100 K, and relaxed it. r²SCAN at 500 eV (PAW, Γ point, dipole correction) then relaxed it for up to 12 steps, towards 0.12 eV/Å. Atoms tagged 0 stayed where the potentials put them, and those tagged 2 moved as one body. The undoped stacks' and crystalline oxides' values were calculated beforehand in the DFT code, with the same PAW files. A threshold shift is the vacuum step of a blank, which is the same stack with a layer of HfO₂, less this stack's.", "check_against_measurements": "This method missed its check: for six elements, differences between mean shifts were 0.32 V off, where 0.25 was allowed and predicting no change gives 0.44. That supports a large change's direction, and not its size. The other quantities are unchecked. No measured shift was compared for Bi. No measured shift was compared for Ge.", "limits": "There is no silicon channel, gate metal or fixed charge, and the layer was put at the interface by hand. The potentials have no explicit long-range electrostatics. PET-MAD's energies favour large dipoles more than r²SCAN's do, so it probably exaggerates differences between layers. The slab's free faces can set its gap. The melt's height is fixed by an assumed volume for each oxide, which the added thickness mostly repeats.", "note": "This is one small glass. Its step scatters from glass to glass by 0.6 to 1.2 V, depending on the layer, so only the mean of many is a prediction. A state's shares are as the DFT code divides it among the atoms, and another division would give other shares.", "zero_of_the_shifts": "The blank only adds HfO₂ to HfO₂, which should shift nothing, yet its vacuum step lies 0.26 ± 0.05 V from that of the stack with no layer, for an unknown cause. So the zero of these shifts is unsure by about that much, and those from the blank were mostly more negative than the measured ones.", "threshold_shift_of_all_cells_V": {"mean": -0.493, "standard_error": 0.067, "cells": 128, "mean_from_the_stack_with_no_layer": -0.228}, "r2SCAN": {"vacuum_step_hafnia_less_silica_eV": -0.335, "slab_gap_eV": 3.304, "highest_filled_state_shares": {"O": 0.95, "Si": 0.0, "Hf": 0.05, "Ge": 0.0, "Bi": 0.0}, "lowest_empty_state_shares": {"O": 0.42, "Si": 0.01, "Hf": 0.04, "Ge": 0.04, "Bi": 0.5}, "threshold_shift_V": -1.487, "largest_force_left_eV_per_angstrom": 0.075, "dopants": {"Bi": {"effective_coordination_number": 3.87, "oxygen_bond_angstrom": 2.221, "share_of_its_oxygens_on_Si": 0.07, "share_of_its_oxygens_on_Hf": 0.71}, "Ge": {"effective_coordination_number": 4.18, "oxygen_bond_angstrom": 1.775, "share_of_its_oxygens_on_Si": 0.13, "share_of_its_oxygens_on_Hf": 0.6}}, "Si_O_Si_bridges": 46, "oxygens_on_one_Si": 4, "O_O_bonds": 0}, "structure_from_the_learned_potentials": {"cell_angstrom": [10.5, 10.5, 29.0], "elements": "O O Si O O O O O O Si Si Si Si O O Si O Si O O O Si Si O O Si O O Si O O O O Si O Si Si O O Si O O O O O O O O Si O O O Si O O O O Si Si Si Si O Si Si O O O O O Si O O Hf O O Hf O Hf Hf O O O Hf Hf O O Hf O Hf O Hf O O O Hf O Hf O O O O O Hf O O O O O O O O O O O O O O O O Hf O O Hf Hf O O O Hf O O Hf Hf O O O Hf O O Hf Hf O Hf Hf Hf Ge O O O O O O Bi Ge Ge Bi O O Bi O O O O O Bi Ge O", "tags": "1100100101001000111011101110101010011110011010010110010101100001001110102121212121212111222222121111122122221112111121111112112222112222122121221111111111111111111111", "positions_angstrom": [[2.196, 2.366, 9.77], [4.376, 8.696, 9.672], [0.344, 5.976, 6.032], [9.718, 9.804, 5.22], [4.703, 1.994, 9.965], [4.152, 6.838, 7.718], [7.251, 0.693, 5.104], [9.551, 4.879, 10.916], [0.529, 8.757, 7.339], [6.981, 10.104, 11.168], [0.458, 9.596, 8.711], [3.5, 6.407, 6.291], [5.411, 5.404, 11.582], [6.832, 5.11, 6.582], [0.654, 3.058, 7.763], [5.507, 4.121, 6.45], [6.959, 10.28, 9.582], [9.334, 8.412, 11.03], [7.769, 5.433, 8.966], [6.113, 8.684, 7.724], [3.218, 0.367, 11.151], [5.481, 3.319, 9.501], [8.182, 5.653, 10.512], [4.323, 5.068, 5.835], [1.22, 10.198, 12.544], [2.178, 9.662, 11.324], [7.041, 5.245, 11.604], [5.189, 3.599, 7.958], [0.778, 2.11, 9.061], [5.562, 2.706, 5.578], [4.538, 5.048, 12.9], [8.28, 10.356, 7.308], [6.87, 0.984, 11.908], [6.818, 10.139, 7.991], [4.544, 0.043, 5.188], [3.343, 1.909, 10.804], [4.472, 3.433, 13.196], [8.331, 9.463, 11.77], [9.689, 9.132, 9.605], [5.759, 1.071, 5.741], [3.595, 9.379, 7.339], [5.178, 6.929, 11.319], [6.965, 3.002, 10.136], [9.48, 6.137, 6.961], [3.385, 2.732, 12.206], [8.721, 3.647, 7.312], [3.735, 7.748, 5.329], [1.611, 9.315, 9.856], [0.486, 8.895, 5.705], [10.259, 2.429, 10.299], [4.86, 4.575, 10.311], [1.92, 6.02, 6.509], [4.563, 8.34, 8.143], [8.563, 2.84, 12.246], [1.916, 9.595, 5.26], [4.241, 3.145, 14.742], [0.292, 7.362, 5.135], [4.568, 8.365, 11.223], [7.088, 2.536, 11.715], [8.717, 0.44, 5.836], [3.476, 9.358, 5.71], [0.119, 4.393, 5.553], [10.071, 3.192, 6.547], [9.884, 3.414, 11.546], [9.642, 1.796, 5.835], [0.574, 0.648, 8.335], [3.107, 8.461, 11.902], [4.87, 8.346, 14.337], [5.972, 3.08, 12.717], [8.234, 5.179, 7.449], [10.423, 7.869, 12.066], [5.866, 0.78, 7.338], [6.624, 5.915, 22.369], [9.878, 3.153, 19.878], [4.875, 7.028, 22.078], [3.663, 7.114, 18.823], [6.622, 4.542, 23.841], [1.346, 4.093, 19.856], [1.376, 3.251, 23.469], [6.308, 0.424, 15.279], [3.126, 4.542, 23.84], [0.232, 8.656, 18.781], [8.375, 8.501, 23.465], [1.408, 10.179, 19.659], [1.377, 9.756, 21.882], [3.168, 0.586, 20.288], [10.428, 6.761, 18.328], [4.697, 7.816, 17.023], [3.123, 5.915, 22.366], [3.124, 9.792, 23.841], [10.125, 0.668, 22.365], [10.124, 4.544, 23.842], [3.125, 2.101, 23.896], [6.625, 7.351, 23.894], [6.572, 7.155, 17.831], [1.376, 4.506, 21.885], [6.352, 1.349, 17.018], [8.121, 0.999, 17.857], [0.728, 2.138, 15.348], [6.627, 0.515, 20.238], [6.553, 5.547, 20.222], [8.373, 4.506, 21.886], [8.375, 3.251, 23.469], [1.633, 7.7, 14.252], [10.125, 2.103, 23.893], [3.124, 7.35, 23.892], [4.875, 1.78, 22.078], [10.125, 7.354, 23.893], [8.663, 4.194, 17.738], [5.53, 8.068, 19.349], [8.393, 6.677, 18.605], [8.373, 9.756, 21.881], [0.428, 3.572, 12.798], [10.11, 0.518, 20.256], [2.144, 6.93, 17.32], [7.439, 8.615, 16.694], [8.374, 7.03, 22.077], [2.978, 8.849, 19.342], [7.061, 3.116, 19.797], [5.1, 3.998, 19.696], [1.308, 0.721, 17.965], [10.256, 5.74, 20.178], [4.932, 4.271, 16.337], [6.624, 0.665, 22.368], [2.366, 9.853, 15.364], [4.94, 5.476, 18.206], [10.124, 9.794, 23.835], [1.376, 8.501, 23.465], [4.874, 9.753, 21.884], [1.376, 1.782, 22.078], [8.384, 4.746, 19.714], [8.429, 1.569, 19.751], [4.876, 4.504, 21.883], [6.625, 2.101, 23.894], [6.625, 9.792, 23.84], [4.875, 8.499, 23.467], [4.978, 0.229, 17.882], [8.374, 1.782, 22.077], [3.124, 0.665, 22.369], [3.455, 7.832, 15.515], [1.374, 7.031, 22.076], [4.86, 10.016, 19.715], [10.124, 5.916, 22.369], [4.876, 3.25, 23.467], [2.08, 5.219, 16.569], [3.154, 3.344, 19.804], [6.72, 5.653, 16.251], [10.008, 9.297, 14.626], [6.719, 3.116, 15.847], [5.245, 2.938, 17.857], [8.338, 7.226, 10.605], [2.52, 1.48, 16.467], [7.947, 4.315, 16.198], [0.198, 3.571, 14.558], [10.161, 6.952, 14.134], [2.865, 5.878, 20.156], [3.59, 5.788, 15.588], [9.532, 9.464, 16.888], [9.97, 7.319, 16.429], [2.943, 3.746, 16.945], [5.717, 9.326, 11.813], [9.062, 4.239, 14.835], [0.913, 4.925, 17.992], [6.765, 9.108, 14.533], [1.194, 9.464, 14.117], [1.021, 5.068, 15.116]]}, "structure_after_r2SCAN": {"cell_angstrom": [10.5, 10.5, 29.0], "elements": "O O Si O O O O O O Si Si Si Si O O Si O Si O O O Si Si O O Si O O Si O O O O Si O Si Si O O Si O O O O O O O O Si O O O Si O O O O Si Si Si Si O Si Si O O O O O Si O O Hf O O Hf O Hf Hf O O O Hf Hf O O Hf O Hf O Hf O O O Hf O Hf O O O O O Hf O O O O O O O O O O O O O O O O Hf O O Hf Hf O O O Hf O O Hf Hf O O O Hf O O Hf Hf O Hf Hf Hf Ge O O O O O O Bi Ge Ge Bi O O Bi O O O O O Bi Ge O", "tags": "1100100101001000111011101110101010011110011010010110010101100001001110102121212121212111222222121111122122221112111121111112112222112222122121221111111111111111111111", "positions_angstrom": [[2.2, 2.342, 9.713], [4.37, 8.698, 9.667], [0.344, 5.976, 6.032], [9.718, 9.804, 5.22], [4.701, 1.967, 9.936], [4.152, 6.838, 7.718], [7.251, 0.693, 5.104], [9.517, 4.907, 10.849], [0.529, 8.757, 7.339], [6.976, 10.114, 11.16], [0.458, 9.596, 8.711], [3.5, 6.407, 6.291], [5.388, 5.405, 11.559], [6.832, 5.11, 6.582], [0.654, 3.058, 7.763], [5.507, 4.121, 6.45], [6.956, 10.301, 9.575], [9.3, 8.414, 10.982], [7.733, 5.442, 8.945], [6.113, 8.684, 7.724], [3.202, 0.349, 11.136], [5.47, 3.305, 9.494], [8.141, 5.68, 10.487], [4.323, 5.068, 5.835], [1.146, 10.188, 12.454], [2.156, 9.645, 11.294], [7.019, 5.246, 11.587], [5.189, 3.599, 7.958], [0.769, 2.106, 9.048], [5.562, 2.706, 5.578], [4.505, 5.046, 12.867], [8.28, 10.356, 7.308], [6.878, 0.987, 11.91], [6.818, 10.139, 7.991], [4.544, 0.043, 5.188], [3.329, 1.881, 10.754], [4.4, 3.427, 13.123], [8.33, 9.474, 11.744], [9.669, 9.138, 9.566], [5.759, 1.071, 5.741], [3.595, 9.379, 7.339], [5.173, 6.931, 11.291], [6.955, 2.994, 10.111], [9.48, 6.137, 6.961], [3.328, 2.756, 12.111], [8.721, 3.647, 7.312], [3.735, 7.748, 5.329], [1.618, 9.286, 9.819], [0.486, 8.895, 5.705], [10.245, 2.442, 10.268], [4.848, 4.567, 10.29], [1.92, 6.02, 6.509], [4.563, 8.34, 8.143], [8.534, 2.875, 12.205], [1.916, 9.595, 5.26], [4.096, 3.112, 14.643], [0.292, 7.362, 5.135], [4.558, 8.365, 11.221], [7.061, 2.538, 11.694], [8.717, 0.44, 5.836], [3.476, 9.358, 5.71], [0.119, 4.393, 5.553], [10.071, 3.192, 6.547], [9.847, 3.447, 11.486], [9.642, 1.796, 5.835], [0.574, 0.648, 8.335], [3.087, 8.451, 11.88], [4.766, 8.26, 14.181], [5.906, 3.073, 12.653], [8.234, 5.179, 7.449], [10.399, 7.838, 11.971], [5.866, 0.78, 7.338], [6.361, 5.976, 22.181], [9.626, 3.191, 19.725], [4.613, 7.089, 21.89], [3.41, 7.168, 18.669], [6.36, 4.603, 23.653], [1.098, 4.119, 19.695], [1.114, 3.312, 23.281], [6.059, 0.4, 15.137], [2.863, 4.603, 23.652], [-0.027, 8.691, 18.599], [8.113, 8.562, 23.277], [1.154, 10.22, 19.49], [1.115, 9.818, 21.694], [2.902, 0.643, 20.101], [10.218, 6.778, 18.16], [4.499, 7.832, 16.881], [2.861, 5.976, 22.178], [2.862, 9.853, 23.653], [9.862, 0.729, 22.177], [9.862, 4.606, 23.654], [2.863, 2.162, 23.707], [6.363, 7.412, 23.706], [6.332, 7.134, 17.78], [1.114, 4.567, 21.697], [6.1, 1.36, 16.854], [7.862, 1.003, 17.686], [0.547, 2.136, 15.218], [6.352, 0.576, 20.043], [6.312, 5.63, 19.988], [8.111, 4.567, 21.698], [8.113, 3.312, 23.28], [1.467, 7.687, 14.16], [9.863, 2.164, 23.705], [2.862, 7.412, 23.703], [4.613, 1.841, 21.89], [9.863, 7.415, 23.705], [8.473, 4.208, 17.578], [5.262, 8.124, 19.216], [8.193, 6.693, 18.448], [8.111, 9.817, 21.693], [0.379, 3.624, 12.73], [9.849, 0.559, 20.063], [1.929, 6.96, 17.167], [7.207, 8.621, 16.629], [8.112, 7.092, 21.889], [2.715, 8.901, 19.166], [6.82, 3.172, 19.63], [4.856, 4.033, 19.533], [1.065, 0.748, 17.788], [10.03, 5.776, 20.0], [4.728, 4.302, 16.208], [6.362, 0.726, 22.18], [2.246, 9.846, 15.238], [4.671, 5.509, 18.056], [9.862, 9.855, 23.646], [1.114, 8.562, 23.277], [4.612, 9.814, 21.696], [1.114, 1.844, 21.89], [8.158, 4.784, 19.542], [8.172, 1.604, 19.576], [4.613, 4.565, 21.695], [6.363, 2.162, 23.706], [6.363, 9.853, 23.652], [4.613, 8.56, 23.279], [4.671, 0.285, 17.696], [8.112, 1.843, 21.889], [2.862, 0.727, 22.181], [3.312, 7.835, 15.352], [1.112, 7.092, 21.888], [4.589, 10.07, 19.538], [9.862, 5.978, 22.181], [4.613, 3.311, 23.279], [1.888, 5.248, 16.438], [2.91, 3.394, 19.636], [6.515, 5.665, 16.134], [9.858, 9.314, 14.5], [6.522, 3.124, 15.711], [5.01, 2.964, 17.709], [8.258, 7.258, 10.569], [2.346, 1.488, 16.343], [7.742, 4.334, 16.047], [0.02, 3.582, 14.466], [10.0, 6.931, 14.051], [2.596, 5.932, 19.983], [3.39, 5.794, 15.444], [9.298, 9.49, 16.767], [9.733, 7.336, 16.271], [2.73, 3.753, 16.775], [5.706, 9.336, 11.797], [8.871, 4.241, 14.692], [0.7, 4.946, 17.83], [6.623, 9.08, 14.469], [1.04, 9.448, 14.024], [0.805, 5.1, 15.008]]}, "run_times": ["melt and quench of 2 cells with the learned potential PET-MAD, 64 runs (166 atoms): 2,166 to 7,622 s each on 4 vCPUs (AMD EPYC, Intel Xeon).", "r²SCAN relaxation, 128 runs (166 atoms): 136 to 1,329 s each on 16 vCPUs (AMD EPYC, Intel Xeon).", "HSE06 single point, 4 runs (166 atoms): 404 to 640 s each on 16 vCPUs (AMD EPYC, Intel Xeon)."]}